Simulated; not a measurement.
{"formula": "C14H20CoN10O8", "space_group": "P-1", "property": "magnetic ordering temperature, exchange couplings and magnons", "method": {"name": "r²SCAN+rVV10 fit to collinear orders' energies, with a classical Monte Carlo", "program": "The DFT code and UppASD 6.0.2", "known_error": "On insulators in our tests, it came within a quarter of the measured ordering temperature for 8 of 17, and was mostly too high."}, "notes": ["These values belong to the calculated collinear order, which may well not be the real one, and another order would have others.", "The couplings are from the energies of collinear orders, with the relaxed crystal held. 14 runs were made, in cells of up to 106 atoms. The k-meshes have 12 points.", "The remaining notes are on the crystal's structure and ground state.", "Without a U, the gap in r²SCAN+rVV10 of a compound with moments on an open d shell can be several times too narrow.", "r²SCAN+rVV10 can choose the wrong magnetic order, or give one to a crystal that really has none."], "caution": "The crystal's structure or ground state is in some doubt; see the notes after the results.", "values": {"curie_temperature_K": null}, "structure": {"cell": {"a": 6.926, "b": 7.959, "c": 9.216, "alpha": 86.08, "beta": 82.67, "gamma": 67.41}, "sites": [["Co", "1a", 0, 0, 0], ["C", "2i", 0.1867, 0.7669, 0.5468], ["C", "2i", 0.2106, 0.5554, 0.3762], ["C", "2i", 0.2724, 0.4206, 0.4865], ["C", "2i", 0.2814, 0.4796, 0.6235], ["C", "2i", 0.2802, 0.2189, 0.9661], ["C", "2i", 0.3701, 0.1841, 0.6231], ["C", "2i", 0.3915, 0.3163, 0.8596], ["O", "2i", 0.1131, 0.986, 0.1974], ["O", "2i", 0.1281, 0.1921, 0.926], ["O", "2i", 0.2711, 0.7891, 0.9151], ["O", "2i", 0.35, 0.175, 0.089], ["N", "2i", 0.1715, 0.729, 0.4109], ["N", "2i", 0.1924, 0.5205, 0.2402], ["N", "2i", 0.2385, 0.6514, 0.6596], ["N", "2i", 0.3284, 0.2349, 0.4881], ["N", "2i", 0.3432, 0.3265, 0.7105], ["H", "2i", 0.1366, 0.8924, 0.2788], ["H", "2i", 0.1542, 0.9085, 0.567], ["H", "2i", 0.1143, 0.6243, 0.173], ["H", "2i", 0.2087, 0.0507, 0.1921], ["H", "2i", 0.2244, 0.3908, 0.2124], ["H", "2i", 0.2567, 0.7423, 0.8212], ["H", "2i", 0.3469, 0.455, 0.8972], ["H", "2i", 0.4062, 0.8051, 0.9038], ["H", "2i", 0.4247, 0.045, 0.664], ["H", "2i", 0.4393, 0.7513, 0.1362]], "relaxed_in": "r²SCAN+rVV10", "starting_structure": "a measured one from the Crystallography Open Database"}, "ground_state": {"method": "r²SCAN+rVV10", "program": "dft", "energy_above_hull_meV_per_atom": 127, "magnetic_order": "ferromagnetic", "kind_of_order_is_decided_in_this_method": false}, "notes_on_the_results": {"notes": ["They are fitted to E = −Σ J e·e over pairs of unit vectors, so a positive J favours parallel spins. There are 4 couplings, out to 9.2 Å, which take in those of longer bonds. Of the couplings, 1 is too small to tell from none, and taken as none. The fit misses the energies by 0.00 meV per spin, where those energies span 0.01 meV per spin. The spins are Co 3.0 μB, by the orders' net moments.", "No coupling reaches 0.01 meV, so its spins are as good as free, and there are no values.", "The remaining notes are on the crystal's structure and ground state.", "The magnetic order is undecided, since the lowest states are too close to rank with confidence."]}, "run_times": {"this_property": ["r²SCAN+rVV10 single point, 14 runs (106 atoms, 12 k-points, spin-polarised): 17 to 99 s each on 16 vCPUs, summing to 10 min."]}}